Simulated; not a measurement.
{"title": "SOCl₂ breaking its S–Cl bond, on bare Cu₂O(111)", "sort": "an etchant's dissociation", "process": "chemical etching, by neutral molecules or atoms in a vacuum, with no ions, light or solvent", "equation": "the surface + SOCl₂(g) → Cl (on 1 Cu) + SOCl (on 3 Cu), with the surface's Cu79–Cu83 and Cu80–Cu88 formed, and Cu59–Cu80, Cu77–Cu84, Cu79–Cu82 and Cu80–Cu87 parted", "notation": "A star marks an atom that is bound to the rest of the solid, a dot a dangling bond, and (g) one molecule or atom in the gas.", "surface": "bare Cu₂O(111).", "molecules": ["SOCl₂, thionyl chloride"], "series": [{"series": "A molecule breaks one of its bonds on a bare surface (the surface: bare Cu₂O(111))", "what_changes": "the etchant", "here": "SOCl₂"}, {"series": "A molecule breaks one of its bonds on a bare surface (the etchant: SOCl₂)", "what_changes": "the surface and its site", "here": "bare Cu₂O(111)"}], "method": {"slab": "The slab was cut from the bulk crystal, with 4 trilayers, of which the lowest 2 are held. Its back is bare and relaxed. For this record DFT relaxed all but the 48 held atoms of the slab's 96 (Cu₆₄O₃₂), in a periodic cell of 11.96 by 11.96 Å at 120° (1.24 nm²) that is 27.5 Å high. The cell's sides and the held atoms' places were set beforehand, with our DFT code, another plane-wave PAW code.", "dft": "Plane-wave PAW DFT in VASP 6.6.1, with a cutoff of 500 eV, the Γ point alone, Gaussian smearing of 0.01 eV and a dipole correction. Each gas is one molecule in a box, at the same cutoff. The PAW datasets are VASP's Cl_h, Cu_GW, O_GW_new and S_h, whose projectors are applied in real space on slabs. Structures were converged on r²SCAN+rVV10's own forces, to 0.03 eV/Å unless a doubt says otherwise, by our optimiser, in which a learned potential only chooses the next point. Each energy is then a single point from a fresh start, with its total moment held at a whole number. Where a closed shell on a slab had orbitals that polarise easily, or a narrow gap, a start with opposed moments was tried too, and a triplet if that won, if the gap was narrow or, in r²SCAN+rVV10, if one atom had filled and empty levels close together. A molecule with a small gap was tried at other total moments. Other methods began from r²SCAN+rVV10's moments, and on a slab kept an open shell's total. The lowest state is given, and that search can miss a lower one. The values in HSE06-D3(BJ), rev-vdW-DF2 and RPBE are such single points on r²SCAN+rVV10's structures, and not those methods' own minima or saddles. RPBE has no dispersion term, so can put a state that dispersion binds, as it does a large adsorbed molecule, far too high. Short launches in RPBE start each run, seed its spins, and print the charges of r²SCAN+rVV10's orbitals, which they then hold still. Their energies and forces, of which VASP can warn, aren't used. HSE06's exact exchange is on VASP's coarser grid (PRECFOCK = Fast), which by an estimate puts about 1% of such cases off by 0.02 to 0.05 eV, or over 10% of a small value.", "search": "Paths were searched with the potential PET-MAD (PET-MAD-S 1.6, learned from r²SCAN without spin), with D3(BJ) added. From 2 choices of reacting atoms it relaxed 80 poses with the bonds half made, tried to climb from 16 of them to saddles, and drove the bonds from 10 other starts, and found 10 paths, repeats included. One of the lowest paths was then tried in DFT. A lower path, or another reaction altogether, may exist. Any barrier between the gas and the path's start wasn't searched for in DFT. Beside those counts, a second search from 40 new starts, with another learned potential, offered DFT two further paths. The lowest product was sought from poses of the whole gas, and then by 109 relaxations in another learned potential, with the fragments set down at random sites or as in like cases' products. DFT relaxed 4 of the forms that those searches gave. The times that are listed leave out those searches' runs on the potentials.", "zero_point_terms": "They are harmonic, from the vibrations of 11 atoms at and around the reacting bonds, with all the others held. DFT's are from central differences of 0.03 Å, which soften the turning of an X–H, so that a free H₂'s or HF's reads up to about 200i cm⁻¹. "}, "known_errors": ["This sort of step hasn't been checked against measurements. Where 17 saddles from the same search were set against experiments, mostly for small molecules on silicon and metals, r²SCAN+rVV10's energy from the gas was off by 0.38 eV on average (70% of their mean size), and too low in 16. These checks, and any counts of repeated searches, are from calculations in our DFT code, another code. The quickest 26 of 28 steps that were searched afresh in both codes had the same sort of outcome, though in one a search found only a part of the path. Their r²SCAN+rVV10 barriers and other energies differed by a mean 0.018 eV (under 2%), and by at most 0.05 eV but for two reaction energies (0.13 and 0.28 eV), whose searches probably found different products. The other 2 weren't compared.", "In a random 44 steps with a whole barrier, a harder search from another seed moved that by a mean 0.04 eV (3%), and lowered no highest saddle by over 0.05 eV, but in two it found only a barrier 0.3 or 0.5 eV (5 or 48%) higher. Of eight with a partial or stray path, it lowered one by 1.05 eV (75% of those barriers' mean). Of 11 with no barrier, it gave a saddle in one. ", "Energies are electronic ones, extrapolated to no smearing, with no zero-point, thermal or entropy terms and no spin–orbit coupling. They hold for this slab and coverage, and the slab's size wasn't varied for this case."], "doubts": ["Some of these results are doubtful; see the notes after them."], "reacting_bonds": {"mechanism_searched": "One S–Cl bond parts. The halves were drawn towards open atoms of the surface, but are free to end anywhere, or to part further.", "site_and_mechanism": "with Cl drawn to Cu and S to O", "bonds_to_break": ["Cl99–S97"], "pairs_that_the_search_drew_together": ["Cu77–Cl99", "O94–S97"]}, "outcome": "No barrier was found along this path. DFT followed it downhill to the reacted state. It starts 0.33 eV below the reactants apart, with the gas's nearest atom 3.4 Å from one of the surface's. The product's fragments have taken electrons from the slab's valence band, which all but closes its gap. Semilocal DFT tends to spread such holes out, and so probably puts this product too low. DFT also met a lower product, in which the slab has rebuilt, with its atoms moving by up to 1.8 Å, for a reaction energy of -3.23 eV in r²SCAN+rVV10.", "values": [{"quantity": "barrier from the path's start to its end", "definition": "No saddle was found, in r²SCAN+rVV10. The other methods didn't test that.", "eV": {"r²SCAN+rVV10": 0.0}}, {"quantity": "reaction energy", "definition": "The energy of the path's end less that of the reactants apart. It's negative where the step releases energy. The product is the minimum in which this path ends, and may not be the lowest.", "eV": {"r²SCAN+rVV10": -2.46, "HSE06-D3(BJ)": -1.88, "rev-vdW-DF2": -2.02, "RPBE": -0.81}, "agreement": "The slab's 3 methods with dispersion agree on the sign, and span 0.58 eV, or 24% of r²SCAN+rVV10's value. RPBE, without dispersion, has the same sign as r²SCAN+rVV10.", "zero_point_term_to_add_eV": {"r²SCAN+rVV10": 0.0}}], "notes": ["A separate search over sites and conformers found no product of this equation alone that lies more than 0.05 eV below this path's.", "In HSE06-D3(BJ) the atoms' moments differ much from r²SCAN+rVV10's in the path's end.", "HSE06-D3(BJ)'s values, and any that build on them, are less sure for the path's end, where r²SCAN+rVV10's gap is under 0.3 eV, since exact exchange on so few k-points can open a false gap."], "states": {"about": "All of these are r²SCAN+rVV10's, unless a key names another method. An atom's number is its place in the cell, and a bonded neighbour is any atom within about 1.3 times the sum of the covalent radii, which at a saddle can be a mere contact. Energies count from the surface before the step, with any arriving gas far away. A slab's gap and edges are those of the whole thin slab at its k-points, surface states and underside included, so they aren't the material's own. Where a molecule has no bound empty level, its LUMO is a state of its box. The dipole is the whole cell's, and is positive where its positive end is on top. Bader's charges are from VASP's smooth valence density, in basins that critic2 found, and in tests lay up to 0.23 e from those of our DFT code (about 6% of Si's, and 10% of H's). ", "in_order": [{"state": "the surface before the step", "is": "a minimum", "bonded_neighbours_Å": {"Cu77": "O69 1.91, Cu86 2.38, Cu58 2.46, Cu84 2.51, Cu89 2.66, Cu64 2.74", "O94": "Cu86 1.80, Cu82 1.80, Cu89 1.80"}, "bader_charges_e": {"Cu77": 0.31, "O94": -1.04}, "gap_eV": {"r²SCAN+rVV10": 0.88, "HSE06-D3(BJ)": 2.05}, "band_edges_from_the_vacuum_eV": {"r²SCAN+rVV10": {"highest_filled": -5.19, "lowest_empty": -4.31}, "HSE06-D3(BJ)": {"highest_filled": -5.85, "lowest_empty": -3.8}}, "dipole_e_Å": 0.02}, {"state": "the arriving gas", "is": "a molecule of SOCl₂", "lengths_Å": {"Cl99–S97": 2.09}, "bonded_neighbours_Å": {"S97": "O98 1.43, Cl100 2.09, Cl99 2.09", "Cl99": "S97 2.09"}, "bader_charges_e": {"S97": 1.7, "Cl99": -0.27}, "homo_lumo_gap_eV": {"r²SCAN+rVV10": 4.42, "HSE06-D3(BJ)": 5.37}}, {"state": "the path's start", "is": "no minimum, but the point from which DFT's free relaxation began, as the potential's search placed it", "energy_eV": -0.33, "lengths_Å": {"Cl99–S97": 2.12, "Cu77–Cl99": 3.78, "O94–S97": 3.35}}, {"state": "the path's end", "is": "a minimum", "energy_eV": -2.46, "lengths_Å": {"Cl99–S97": 4.64, "Cu77–Cl99": 2.07, "O94–S97": 2.8}, "bonded_neighbours_Å": {"Cu77": "O69 1.84, Cl99 2.07, Cu89 2.66, Cu91 2.78", "O94": "Cu86 1.78, Cu82 1.81, Cu89 1.82", "S97": "O98 1.49, Cl100 2.22, Cu82 2.55", "Cl99": "Cu77 2.07"}, "bader_charges_e": {"Cu77": 0.54, "O94": -1.06, "S97": 1.11, "Cl99": -0.56, "sum over the atoms from the gas": -0.89}, "gap_eV": {"r²SCAN+rVV10": 0.23, "HSE06-D3(BJ)": 0.82}, "dipole_e_Å": -0.24, "other_bonds_since_the_reactants": "Cu62–Cu82, Cu68–Cu80, Cu77–Cu91, Cu79–Cu83, Cu79–Cl100, Cu80–Cu84, Cu80–Cu88, Cu82–S97 and 1 more formed, and Cu58–Cu77, Cu59–Cu80, Cu62–Cu79, Cu77–Cu84, Cu77–Cu86, Cu79–Cu82 and Cu80–Cu87 parted"}]}, "structures": {"about": "Positions in Å of the reacting groups and the atoms that hold them, with the vacuum along +z. The minima and saddles are r²SCAN+rVV10's. The slab is periodic in its plane, so two bonded atoms may be printed a cell apart.", "the path's start": "Cu58 7.21 9.88 11.32; O69 5.71 10.66 12.15; Cu77 6.23 9.48 13.56; Cu79 12.02 9.33 13.39; Cu82 10.43 7.53 14.01; Cu84 4.46 7.64 13.86; Cu86 7.52 7.54 14.06; Cu89 8.74 9.94 14.01; Cu91 2.62 9.94 13.86; O94 8.99 8.31 14.77; S97 8.45 8.88 18.03; O98 9.07 10.17 17.92; Cl99 6.48 9.05 17.30; Cl100 7.98 8.58 20.05", "the path's end": "Cu58 7.20 9.99 11.39; O69 5.64 10.77 11.98; Cu77 5.57 10.70 13.83; Cu79 12.20 10.53 13.98; Cu82 9.78 8.44 13.75; Cu84 3.98 7.62 13.90; Cu86 6.83 8.07 13.61; Cu89 8.21 11.05 13.74; Cu91 2.83 10.28 13.96; O94 8.16 9.24 13.79; S97 9.83 9.62 16.00; O98 9.10 10.89 15.71; Cl99 5.35 10.82 15.88; Cl100 11.98 10.18 16.10"}, "notes_on_the_results": {"doubts": ["This is the stoichiometric face, whose singly bonded Cu have sunk sideways, 1.6 Å from their sites, and move easily. A face without them may be more stable, and wasn't tried.", "By the path's end, Cu68–Cu80 formed, and Cu59–Cu80 parted too. The search didn't ask for that, and the energies include it."]}, "run_times": ["search for the step's paths with the learned potential PET-MAD and D3(BJ) (100 atoms): 1,609 s on 16 vCPUs (AMD EPYC).", "starts for a second search with the learned potential PET-MAD and D3(BJ) (100 atoms): 461 s on 8 vCPUs (AMD EPYC).", "searches for saddles and their ends with a learned potential, and not DFT (100 atoms): 35 s on one shared H100.", "single points on a second search's paths with the learned potential PET-MAD and D3(BJ) (100 atoms): 100 s on 4 vCPUs (AMD EPYC).", "r²SCAN+rVV10 relaxation in VASP, with the learned potential PET-MAD choosing the steps, 6 runs (96 to 100 atoms): 1,661 to 5,561 s each on 32 vCPUs (AMD EPYC, Intel Xeon).", "r²SCAN+rVV10 single point in VASP, after a rough start in RPBE, 8 runs (96 to 100 atoms): 2,342 to 5,446 s each on 32 vCPUs (AMD EPYC, Intel Xeon).", "r²SCAN+rVV10 relaxation of a molecule in VASP, with the learned potential PET-MAD choosing the steps (4 atoms): 264 s on 8 vCPUs (Intel Xeon).", "r²SCAN+rVV10 single point of a molecule in VASP, after a rough start in RPBE (4 atoms): 111 s on 8 vCPUs (AMD EPYC).", "r²SCAN+rVV10 search for saddles and their ends in VASP, with the learned potential PET-MAD choosing the steps (100 atoms): 10,101 s on 32 vCPUs (AMD EPYC).", "rev-vdW-DF2 single point of a molecule in VASP, after a rough start in RPBE (4 atoms): 52 s on 8 vCPUs (AMD EPYC).", "RPBE single point of a molecule in VASP, after a rough start in RPBE (4 atoms): 28 s on 8 vCPUs (AMD EPYC).", "HSE06-D3(BJ) single point of a molecule in VASP, after a rough start in RPBE (4 atoms): 40 s on 8 vCPUs (AMD EPYC).", "rev-vdW-DF2 single point in VASP, after a rough start in RPBE, 2 runs (96 to 100 atoms): 847 to 2,544 s each on 16 vCPUs (AMD EPYC, Intel Xeon).", "RPBE single point in VASP, after a rough start in RPBE, 2 runs (96 to 100 atoms): 895 to 1,818 s each on 16 vCPUs (Intel Xeon).", "HSE06-D3(BJ) single point in VASP, after a rough start in RPBE, 2 runs (96 to 100 atoms): 12,604 to 29,395 s each on 32 vCPUs (AMD EPYC, Intel Xeon).", "r²SCAN+rVV10 force constants by finite differences in VASP, 2 runs (96 to 100 atoms): 7,073 to 20,897 s each on 32 vCPUs (AMD EPYC, Intel Xeon).", "r²SCAN+rVV10 force constants by finite differences in VASP (4 atoms): 886 s on 8 vCPUs (AMD EPYC)."]}